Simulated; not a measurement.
{"fragment": "Ni(CH2CHCH)Cp", "formula": "NiC8H9", "abbreviations": {"Cp": "cyclopentadienyl, C5H5"}, "face": "NiSi(111)", "about": "Part of a network of reactions for the thermal atomic layer deposition of NiSi on itself. The slab was cut from the crystal at rev-vdW-DF2's lattice (a = 5.156, b = 3.364, c = 5.600 Å), and is 8.2 Å thick, with its lowest 57% of atoms held and Ni and Si outermost. In rev-vdW-DF2 it had the lowest surface energy, by only 1 to 3%, of 39 endings of 9 low-index faces that aren't polar, each in its smallest cell, at chemical potentials midway between those of the film's equilibria with its two neighbouring solids. In rev-vdW-DF2's tests of this slab with Cl, CO and an adatom, a finer k-mesh than the energies' moved an energy of adsorption by up to 0.01 eV (0.8%), a wider cell (where the site was the same) by 0.009 eV (0.7%), and more held layers by 0.03 eV (2.3%), where the percentages are of those energies' mean size.", "method": "Plane-wave PAW DFT. rev-vdW-DF2 made the structures and vibrations, from starts that learned potentials proposed, and r²SCAN+rVV10, optB88-vdW and RPBE are single points on those structures. optB88-vdW is close kin to rev-vdW-DF2, so their agreement shows little, and RPBE has no dispersion, so it binds large fragments too weakly. A star marks what is adsorbed. Each fragment is alone in its cell on a clean face, where a film that grows is crowded and rough. Energies are electronic, with no zero-point energy unless they say so. The slab is Ni42Si48, with its lowest 51 atoms held, in a cell of 1.16 nm² by 25 Å, with a dipole correction. Its k-mesh is 2×2 shifted for structures and 3×3 shifted for energies, which are extrapolated from a Gaussian smearing of 0.2 eV. Each energy had a search for lower electronic states. rev-vdW-DF2's also tested for a magnet, and the other methods have spin only where it found one. Free molecules and solids were relaxed in rev-vdW-DF2 too, in cells and meshes of their own, and each method has one cutoff for them and the slab. Atoms count as bonded within 1.22 times the sum of their covalent radii plus 0.1 Å, and hollows of different stacking aren't told apart. Wavenumbers are with the slab held still, so by the reduced mass the stretch of a bond to one of its atoms is too low, by up to about half where that atom is much the lighter.", "search": "The learned potential PET-MAD relaxed 112 starts, which were made by docking it at random sites. It then tried 96 changes to the lowest. Another learned potential relaxed 144 more starts. DFT relaxed 3 of the proposed structures.", "known_errors": ["Against 9 binding energies of H, O and small molecules on Ru, Rh and Ir, derived from measurements, the mean absolute error was 0.33 eV (29% of the mean size) in rev-vdW-DF2, 0.49 (43%) in r²SCAN+rVV10, 0.33 (29%) in optB88-vdW and 0.29 (25%) in RPBE. In rev-vdW-DF2, all of them were too strong. RPBE's error is mostly that of NH₃ and two alkanes, which it binds too weakly or not at all. In rev-vdW-DF2, 7 differences between them of over 0.2 eV (0.61 on average) were 25% off, and 100% had the right sign. So rev-vdW-DF2 missed our pass mark (0.2 eV and 25%, with differences under 50% off and 85% right in sign). Trends between faces are barely tested. No measured case had a halogen, a precursor or a large ligand, or was on Mo or a compound.", "In all 26 whole reactions that were checked against tabulated enthalpies (of metal halides, carbonyls and RuO₄), all four methods put the way from the gaseous precursor to the film too far uphill, by a mean 1.6 to 1.9 eV a molecule (47% to 57% of the mean size). Their spread doesn't show this error, and how it's shared among the steps is unknown.", "A random 75 early fragments were searched again, about three times as hard and from another seed. In rev-vdW-DF2 that found a state over 0.1 eV lower (3% of a mean formation energy) in 6 of them, by at most 0.8 eV. The larger ones among them had had about 50 to 65 starts on PET-MAD, where later ones have 112."], "first_starts_that_became_something_else_on_PET-MAD": {"Ni(Cp)* + CH2CHCH*": 11, "Ni(CH2CHCH)* + (Cp)*": 4, "Ni(cyclo[CH2CHCH])* + (Cp)*": 1, "Ni(cyclo[CH(CHCHCH2)CHCHCHCH])*": 1}, "formation_energy_eV": {"reaction": "Ni(solid) + 8 CH4(g) → Ni(CH2CHCH)(Cp)* + 11.5 H2(g)", "rev-vdW-DF2": 6.89, "r²SCAN+rVV10": 7.68, "optB88-vdW": 6.85, "RPBE": 9.46, "range": "2.61 eV, 34% of their mean size (0.83 eV without RPBE)", "signs": "agree"}, "in_rev-vdW-DF2": {"bonded": "Ni to 1 Ni and 3 Si; C to 1 Ni; C to 1 Si (×3)", "bonds_to_the_slab_Å": {"Ni1–Si(s)": [2.28, 2.37, 2.83], "Ni1–Ni(s)": [2.48], "C2–Ni(s)": [2.21], "C10–Si(s)": [1.98], "C12–Si(s)": [1.86], "C16–Si(s)": [1.93]}, "own_bonds_Å": {"Ni1–C4": 2.17, "C2–C4": 1.44, "C4–C6": 1.45, "C6–C8": 1.37, "C2–C10": 1.5, "C8–C10": 1.47, "Ni1–C12": 2.07, "Ni1–C14": 2.18, "C12–C14": 1.4, "C14–C16": 1.51}, "bader_charge_e": -1.91, "bader_charges_e": {"Ni1": 0.1, "C2": -0.12, "C4": -0.1, "C6": -0.03, "C8": -0.04, "C10": -0.53, "C12": -0.81, "C14": -0.08, "C16": -0.61}, "work_function_eV": {"clean": 4.92, "with_it": 4.03}, "d_band_centre_of_the_bonded_atoms_when_clean_eV": -2.02, "largest_move_of_a_slab_atom_Å": 0.29, "poses_and_their_eV_above_it_on_the_structures_mesh": [["Ni to 1 Ni and 3 Si; C to 1 Ni; C to 1 Si (×3)", 0.0], ["Ni to 1 Ni and 2 Si; C to 1 Si (×3)", 0.1], ["Ni to 3 Si; C to 1 Si (×3)", 0.26]], "structure_Å": "Ni1 0.00 0.00 1.01; C2 -2.66 0.44 1.99; H3 -3.36 -0.37 2.21; C4 -1.37 0.46 2.62; H5 -0.98 -0.41 3.16; C6 -1.10 1.83 3.02; H7 -0.21 2.17 3.55; C8 -2.12 2.64 2.61; H9 -2.15 3.73 2.71; C10 -3.13 1.86 1.89; H11 -4.20 2.06 2.06; C12 1.83 -0.62 1.74; H13 1.63 -1.46 2.42; C14 1.65 0.66 2.27; H15 1.33 0.68 3.32; C16 2.18 1.99 1.79; H17 1.47 2.79 2.06; H18 3.11 2.21 2.35; Si(s) -0.40 1.55 -0.61; Si(s) -0.70 -1.91 -0.22; Ni(s) -2.21 -0.08 -0.11; Si(s) 2.47 -0.99 0.04; Si(s) -2.83 2.20 -0.04; Si(s) 2.65 2.16 -0.08"}, "run_times": ["a search for a fragment's poses with the learned potential PET-MAD (108 atoms): 1,268 s on 16 vCPUs (AMD EPYC).", "relaxations with a learned potential, and not DFT (108 atoms): 26 s on one shared H100.", "rev-vdW-DF2 relaxation of a slab, 4 runs (90 to 108 atoms): 40 to 259 s each on 16 vCPUs (AMD EPYC).", "rev-vdW-DF2 single point on a slab, with a search for lower electronic states, 4 runs (90 to 108 atoms): 27 to 355 s each on 16 vCPUs (AMD EPYC).", "r²SCAN+rVV10 single point on a slab, with a search for lower electronic states, 2 runs (90 to 108 atoms): 126 to 209 s each on 16 vCPUs (AMD EPYC).", "optB88-vdW single point on a slab, with a search for lower electronic states, 2 runs (90 to 108 atoms): 44 to 67 s each on 16 vCPUs (AMD EPYC).", "RPBE single point on a slab, with a search for lower electronic states, 2 runs (90 to 108 atoms): 29 to 55 s each on 16 vCPUs (AMD EPYC).", "rev-vdW-DF2 force constants of an adsorbate by finite differences in the DFT code, 3 runs (108 atoms): 651 to 801 s each on 16 vCPUs (AMD EPYC)."]}